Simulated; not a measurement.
{"formula": "EuPdZn", "space_group": "Pnma", "property": "Mössbauer parameters", "of": {"nucleus": "151Eu"}, "method": {"name": "r²SCAN", "program": "dft", "known_error": "In our tests its isomer shifts missed 26 measured ones by 1.3 mm/s on average, of a range of 14."}, "notes": ["The parameters are for atoms at rest. Velocities are for the γ ray of 21.54 keV. The coupling is eQVzz, for the ground level's tabulated quadrupole moment Q of +903 mb (Stone, IAEA, INDC(NDS)-0833, 2021).", "The isomer shift is against EuF₃, from the density at the nucleus by a straight line that is fitted to the measured shifts of 26 sites. It spreads the shifts of Eu(II) about half as widely again as they are measured. For Eu(III) it has held only in oxides and a fluoride. Beside Cl and Br, r²SCAN left that ion partly divalent, and its shift 4 mm/s too low. We haven't compared this nucleus's calculated couplings with measured ones.", "Spin–orbit coupling is left out, which can move the gradients at and beside Eu. In our tests it moved some heavy elements' by next to nothing, and Bi's in Bi₂Se₃ by over half.", "The gradients are those of the magnetic state, whose order, uneven filling of the orbitals or slight distortion can give a site a gradient or an asymmetry that the structure's symmetry forbids.", "In a metal, Eu that is really trivalent or of intermediate valence can come out too nearly divalent, with a shift that is several mm/s too low.", "Where the asymmetry is near 1, the signs and Vzz's axis say little.", "The remaining notes are on the crystal's structure and ground state.", "r²SCAN puts Eu's filled 4f levels too high, which narrows the gap of a compound of divalent Eu or closes it, and its volume can be 5% too small.", "r²SCAN can choose the wrong magnetic order in a metal."], "caution": "The crystal's structure or ground state is in some doubt; see the notes after the results.", "values": {"sites": {"Eu": {"isomer_shift_mm_per_s": -6.1, "quadrupole_coupling_mm_per_s": 3.77, "Vzz_1e21_V_per_m2": 3.0, "asymmetry": 0.82, "Vzz_axis": "along c"}}}, "structure": {"cell": {"a": 7.238, "b": 4.476, "c": 7.76}, "sites": [["Eu", "4c", 0.0123, 0.25, 0.1955], ["Pd", "4c", 0.296, 0.25, 0.9015], ["Zn", "4c", 0.1694, 0.25, 0.5787]], "relaxed_in": "r²SCAN", "starting_structure": "a calculated one from the Materials Project"}, "ground_state": {"method": "r²SCAN", "program": "dft", "energy_above_hull_meV_per_atom": 0, "magnetic_order": "ferromagnetic"}, "notes_on_the_results": {"notes": ["No hyperfine field is given, since in our tests at Eu and Gd its contact part was 3 to 8 times the whole measured field.", "The remaining notes are on the crystal's structure and ground state.", "Learned potentials relaxed some other structures of this formula and put them higher, and DFT didn't calculate them, so one may still be lower."]}, "run_times": {"this_property": ["r²SCAN single point with electric field gradients, 2 runs (12 atoms, spin-polarised): 59 s (360 k-points) and 2.0 min (720 k-points) on 16 vCPUs (AMD EPYC)."]}}